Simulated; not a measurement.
{"formula": "AgPuH2Cl8", "space_group": "P-1", "property": "relaxed structure and formation energy", "method": {"name": "r²SCAN+rVV10", "program": "dft", "known_error": "On molecular and organic crystals with hydrogen in our tests, none with a Hubbard U, it put 14 formation energies 0.1 eV per atom below their measured enthalpies, and made volumes 5% too small, on average."}, "notes": ["A learned potential took the relaxation's first steps, and DFT finished it. No distortion of lower symmetry was looked for, except any that an order of spins or orbitals brings, so the crystal may be unstable against one.", "The values with spin–orbit coupling rest on a further run, with no atom moved and the spins started along c. All the others leave it out. With Pa to Cm we haven't tested the coupling's effect on the formation energy against measurement, and it can differ much between functionals and between programs.", "The hull is built from a list of measured and predicted phases of these elements, in the same method. Most of those were relaxed by a learned potential and then loosely by DFT, which in a few left the potential's cell as it was.", "In our tests the cohesive energies of 22 transition metals missed by 0.4 eV per atom on average, and a compound carries its elements' errors in proportion.", "In our tests the cohesive energies of Th to Cm missed by up to 1 eV per atom.", "The density takes Pu's mass number as 244.", "A label such as Cl1 counts that element's sites, in the structure's order.", "Through its 6 Cl, Ag shares edges with 2 Pu. Through its 6 Cl, Pu shares edges with 2 Ag.", "Our list of phases has no other structure of this formula, so none was compared.", "A partly filled 5f shell has several states in r²SCAN, and a calculation can end in one that is up to 0.1 eV per atom above the lowest, with another gap and another ranking of the magnetic orders.", "The moments on plutonium are the spins alone, without the orbital moment, which opposes the spin and is usually as large or larger. The real moments on plutonium, and their order, may be quite different, or they may vanish.", "Plutonium has no stable isotope, so this crystal is radioactive.", "With spin–orbit coupling a gap in r²SCAN+rVV10 is usually too narrow, so it needn't be nearer the real one than the gap without.", "r²SCAN+rVV10 can choose the wrong magnetic order, or give one to a crystal that really has none."], "caution": "Some of these results are doubtful; see the notes after them.", "structure": {"cell": {"a": 6.125, "b": 6.587, "c": 7.163, "alpha": 89.43, "beta": 89.77, "gamma": 87.9}, "sites": [["Ag", "1a", 0, 0, 0], ["Pu", "1b", 0, 0, 0.5], ["H", "2i", 0.2655, 0.3577, 0.1786], ["Cl", "2i", 0.2482, 0.835, 0.2427], ["Cl", "2i", 0.2495, 0.838, 0.7586], ["Cl", "2i", 0.2429, 0.3074, 0.4917], ["Cl", "2i", 0.2624, 0.3509, -0.0032]], "relaxed_in": "r²SCAN+rVV10", "before_relaxation": {"source": "a calculated one from the Alexandria database", "space_group": "P-1", "cell": {"a": 6.824, "b": 7.238, "c": 7.384, "alpha": 88.86, "beta": 89.34, "gamma": 88.13}, "sites": [["Ag", "1a", 0, 0, 0], ["Pu", "1b", 0, 0, 0.5], ["H", "2i", 0.2595, 0.3258, 0.179], ["Cl", "2i", 0.2131, 0.8407, 0.2545], ["Cl", "2i", 0.218, 0.8475, 0.7473], ["Cl", "2i", 0.2193, 0.2741, 0.4857], ["Cl", "2i", 0.2646, 0.3275, 0.0024]]}}, "values": {"formation_energy_eV_per_atom": -1.217, "energy_above_hull_meV_per_atom": 33, "cohesive_energy_eV_per_atom": 3.05, "band_gap_eV": 0.57, "gap_is_direct": true, "least_direct_gap_eV": 0.57, "density_g_per_cm3": 3.67, "volume_Å3_per_atom": 24.06, "magnetic_order": "ferrimagnetic", "kind_of_order_is_decided_in_this_method": false, "net_moment_μB_per_formula_unit": 3.0, "formation_energy_with_spin_orbit_eV_per_atom": -1.228, "band_gap_with_spin_orbit_eV": 0.41, "dimensions_of_bonding": 1, "is_polar": false, "nearest_neighbours_Å": {"H–Cl": 1.3, "Ag–Cl": 2.52, "Pu–Cl": 2.56}, "neighbours": {"Ag": "6 Cl (2 at 2.52, 2 at 2.53 and 2 at 2.86 Å) [AgCl₆ octahedron, uneven bonds, angles 87 to 93°]", "Pu": "6 Cl (2 at 2.56 and 4 at 2.60 Å) [PuCl₆ octahedron]", "H": "1 Cl at 1.30 Å, facing 1 Cl at 2.27 Å (Cl–H···Cl 169°)", "Cl1 and Cl2": "1 Ag at 2.52 to 2.53 Å and 1 Pu at 2.60 Å", "Cl3": "1 H at 2.27 Å (bonded to another atom) and 1 Pu at 2.56 Å", "Cl4": "1 H at 1.30 Å and 1 Ag at 2.86 Å"}, "shortest_distances_of_other_pairs_Å": {"Ag–Pu": 3.58}, "lowest_mixture_of_other_formulas": [{"formula": "PuCl4", "space_group": "C2/c", "share_of_atoms": 0.417, "formation_energy_eV_per_atom": -2.151, "structure_is_by_analogy": true}, {"formula": "HCl", "space_group": "Cmc2_1", "share_of_atoms": 0.333, "formation_energy_eV_per_atom": -0.632, "structure_is_from": "the Materials Project"}, {"formula": "Ag3Cl5", "space_group": "C2/m", "share_of_atoms": 0.222, "formation_energy_eV_per_atom": -0.621, "structure_is_by_analogy": true}, {"formula": "Cl2", "space_group": "Cmce", "share_of_atoms": 0.028, "formation_energy_eV_per_atom": -0.207, "structure_is_from": "the Materials Project"}], "energy_above_that_mixture_meV_per_atom": 33}, "notes_on_the_results": {"notes": ["The lowest orders that were compared lie within 1 meV per magnetic atom of each other, so in this method the crystal would order only below about 10 K, if at all, unless other pairs of spins couple more strongly.", "The strongest bonds, judged by their lengths, form chains, and the shortest contact between those is H–Cl at 3.18 Å. Between atoms other than H it is Cl–Cl at 3.57 Å.", "The formation energy is relative to fcc Ag, distorted δ-Pu (not its usual form, antiferromagnetic in r²SCAN+rVV10, unlike the real metal), H₂ molecules and Cl₂ molecules.", "The magnetic order is undecided, since the lowest states are too close to rank with confidence.", "The band gap is direct, at the zone-boundary point k = (0, 0, 0.5). Both edges of the gap belong to the majority spin. The valence bands are as high at the zone-boundary point k = (0.5, 0, 0.5), to within 0.01 eV. r²SCAN puts the filled 5f levels of plutonium too high and the empty ones too low, so the real gap may be much wider than r²SCAN's, as it was by 1.5 to 2 eV in our tests of three dioxides. Here k is in the reciprocal axes of the conventional cell.", "Spin–orbit coupling changes the gap by at most a third, and on average narrows the direct gaps by under a third of the least one, so the bands are taken not to be inverted by it."]}, "run_times": {"relaxation_and_ground_state": ["The learned potential PET-OMat, first guess at the structure, which DFT may not use (12 atoms): 15 s on 4 vCPUs (Intel Xeon).", "r²SCAN+rVV10 single point, 25 runs (spin-polarised): from 12 s (12 atoms, 48 k-points, light settings) to 4.9 min (24 atoms, 3×3×3 k-mesh, light settings) on 16 vCPUs, summing to 22 min.", "r²SCAN+rVV10 relaxation, 6 runs (spin-polarised): from 71 s (12 atoms, 144 k-points, 2 steps) to 10 min (48 atoms, 36 k-points, 2 steps) on 16 vCPUs, summing to 24 min.", "r²SCAN+rVV10 single point with band energies, 3 runs (12 atoms, spin-polarised): from 44 s (48 k-points, bands at 17 k-points) to 2.3 min (144 k-points, bands at 14 k-points) on 16 vCPUs, summing to 4.0 min.", "r²SCAN+rVV10+SOC single point with band energies, 2 runs (12 atoms, 48 k-points): 3.9 min (bands at 17 k-points) and 7.4 min (with a search for the band edges over many further k-points) on 16 vCPUs.", "Together these used 16 vCPU-hours."]}}